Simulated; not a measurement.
{"formula": "Sr2CuZn2P3", "space_group": "P6_3/mmc", "property": "band gap under pressure", "method": {"name": "r²SCAN, from cells of slightly less and more volume with the shape and atoms relaxed, at 0 K", "program": "dft", "known_error": "In our tests of r²SCAN on nine mostly stiff crystals without moments, the gap's dE/d ln V was on average 1.0 eV from the measured one and its dE/dP 7 meV per GPa, though a soft crystal's error per GPa can be many times that."}, "caution": "The crystal's structure or ground state is in some doubt; see the notes after the results.", "values": {"gap_slope_with_pressure_meV_per_GPa": -17.7, "gap_slope_with_log_volume_eV": 1.25, "least_direct_gap_slope_with_log_volume_eV": -1.86, "hydrostatic_bulk_modulus_GPa": 70.6}, "structure": {"cell": {"a": 4.092, "c": 22.682}, "sites": [["Sr", "4e", 0, 0, 0.1564], ["Cu", "2c", "1/3", "2/3", 0.25], ["Zn", "4f", "1/3", "2/3", 0.5405], ["P", "2d", "1/3", "2/3", 0.75], ["P", "4f", "1/3", "2/3", 0.0701]], "relaxed_in": "r²SCAN", "starting_structure": "a calculated one, made by putting other elements into a structure from the Materials Project or the Crystallography Open Database and relaxing it with the learned potential PET-OMat"}, "ground_state": {"method": "r²SCAN", "program": "dft", "energy_above_hull_meV_per_atom": 0, "band_gap_eV": 0.36, "magnetic_order": "none"}, "notes_on_the_results": {"notes": ["With 1% less and more volume (steps of 0.01 in ln V), and the shape and atoms relaxed, the pressure changes by +0.72 and −0.69 GPa, which is a bulk modulus of 70.6 GPa. Each 1% of volume changes a by 0.31% and c by 0.39%.", "The r²SCAN gap changes by −13 meV when squeezed and by +12 meV when stretched, so dE/d ln V is 1.25 eV and dE/dP is −17.7 meV per GPa.", "The least direct gap changes by +19 meV when squeezed and by −19 meV when stretched, so its dE/d ln V is −1.86 eV and its dE/dP is 26.3 meV per GPa.", "The remaining notes are on the crystal's structure and ground state.", "In r²SCAN, a gap as narrow as this crystal's is often half the real one, or less."]}, "run_times": {"this_property": ["r²SCAN relaxation in a fixed cell, 5 runs (16 atoms, 162 k-points): from 9 s (1 step) to 19 s (3 steps) on 16 vCPUs, summing to 65 s.", "r²SCAN single point with band energies, 3 runs (16 atoms, 128 k-points, bands at 27 k-points): 28 s each on 4 vCPUs (AMD EPYC), summing to 84 s.", "Together these used 23 vCPU-minutes."]}}